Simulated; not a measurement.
{"formula": "C17H11NO", "space_group": "P-1", "property": "effective masses", "method": {"name": "r²SCAN+rVV10 without spin–orbit coupling or phonons, as the bare bands' conductivity masses, averaged over each edge's carriers at 300 K", "program": "The DFT code and BoltzTraP2 26.3.1"}, "notes": ["A carrier's mass is the harmonic mean over directions.", "The distance to the next band is the least at one k-point, among the states within 0.1 eV of the edge.", "A density-of-states mass gives the effective density of states at 300 K, and can lie under the conductivity mass where a band isn't parabolic.", "Values are capped at 50 mₑ. A heavier mass is only rough, and the interpolation's noise can make it far too light.", "Coordinates of k are in the reciprocal axes of the conventional cell.", "The remaining notes are on the crystal's structure and ground state.", "In a crystal of molecules, the gap in r²SCAN+rVV10 was typically 35 to 45% narrower than by G₀W₀ in our tests."], "values": {"electron_mass_mₑ": 3.2, "electron_masses_by_direction_mₑ": {"at 17° from the normal to the ac plane": 2.4, "at 20° from a": 3.0, "at 14° from the normal to the ab plane": 5.7}, "electron_density_of_states_mass_mₑ": 2.4, "effective_density_of_conduction_states_at_300_K_per_cm3": 9.6e+19, "conduction_bottom_at": "zone-boundary point k = (0.5, 0.5, 0.5)", "distance_to_the_next_conduction_band_eV": 0.05, "hole_mass_mₑ": 7.8, "hole_masses_by_direction_mₑ": {"at 9° from a": 4.7, "at 13° from the normal to the ac plane": 6.5, "at 7° from the normal to the ab plane": "over 50"}, "hole_density_of_states_mass_mₑ": 6.1, "effective_density_of_valence_states_at_300_K_per_cm3": 3.8e+20, "valence_top_at": "zone-boundary point k = (0.5, 0.5, 0)", "distance_to_the_next_valence_band_eV": 0.0}, "structure": {"cell": {"a": 3.819, "b": 10.686, "c": 14.723, "alpha": 74.14, "beta": 86.53, "gamma": 83.34}, "sites": [["C", "2i", 0.0243, 0.0347, 0.2071], ["C", "2i", 0.0298, 0.3965, 0.4184], ["C", "2i", 0.079, 0.3888, 0.3251], ["C", "2i", 0.0825, 0.5109, 0.752], ["C", "2i", 0.1163, 0.9366, 0.2884], ["C", "2i", 0.1145, 0.5024, 0.8452], ["C", "2i", 0.1262, 0.0156, 0.1192], ["C", "2i", 0.1768, 0.2966, 0.4917], ["C", "2i", 0.2799, 0.2796, 0.3067], ["C", "2i", 0.3068, 0.8206, 0.2823], ["C", "2i", 0.3181, 0.9002, 0.1122], ["C", "2i", 0.314, 0.3801, 0.8846], ["C", "2i", 0.3736, 0.1879, 0.4732], ["C", "2i", 0.4099, 0.8008, 0.1939], ["C", "2i", 0.3933, 0.3203, 0.8122], ["C", "2i", 0.4242, 0.1802, 0.3804], ["C", "2i", 0.4318, 0.3358, 0.9776], ["H", "2i", 0.0169, 0.5746, 0.8818], ["H", "2i", 0.0383, 0.95, 0.3575], ["H", "2i", 0.0567, 0.0925, 0.056], ["H", "2i", 0.1315, 0.5207, 0.5666], ["H", "2i", 0.1268, 0.8746, 0.7889], ["H", "2i", 0.1353, 0.303, 0.5639], ["H", "2i", 0.3251, 0.2736, 0.2344], ["H", "2i", 0.3748, 0.744, 0.3458], ["H", "2i", 0.402, 0.8879, 0.0433], ["H", "2i", 0.4199, 0.9033, 0.635], ["H", "2i", 0.4914, 0.1106, 0.5305], ["O", "2i", 0.2523, 0.4005, 0.7321], ["N", "2i", 0.4707, 0.6978, 0.9456]], "relaxed_in": "r²SCAN+rVV10", "starting_structure": "a measured one from the Crystallography Open Database"}, "ground_state": {"method": "r²SCAN+rVV10", "program": "dft", "energy_above_hull_meV_per_atom": 231, "magnetic_order": "none"}, "notes_on_the_results": {"notes": ["The valence band comes within 0.02 eV of its top at the zone-boundary point k = (0.5, 0.5, 0.5) too.", "Holes, whose edge lies at the zone-boundary point k = (0.5, 0.5, 0): 4.69 mₑ at 9° from a, 6.46 at 13° from the normal to the ac plane and 54 at 7° from the normal to the ab plane, with a harmonic mean of 7.76. Their band comes within 0.02 eV of that edge at the zone-boundary point k = (0.5, 0.5, 0.5), where the gap counts as direct. Their density-of-states mass, with all bands and valleys, is 6.07 mₑ. At the edge's own wavevector, the next band lies 0.07 eV lower. Among the states within 0.1 eV of the edge, that vertical distance falls to zero.", "The remaining notes are on the crystal's structure and ground state.", "Its volume ends 9% smaller than in the measured structure from which it began. The calculation leaves out thermal and zero-point expansion."], "on_the_method": {"known_error": "We have no test on crystals of molecules or on bands as narrow as its electrons' and holes', whose masses depend strongly on the functional, and whose real carriers often hop as small polarons."}}, "run_times": {"this_property": ["r²SCAN+rVV10 single point with band energies, 5 runs (60 atoms, 20 k-points): from 13 s (bands at 1 k-point) to 96 s (bands at 320 k-points) on 16 vCPUs, summing to 3.1 min.", "BoltzTraP2, band interpolation and Boltzmann transport (60 atoms, 4 bands, 204 irreducible k-points): 3 s on 4 vCPUs (AMD EPYC).", "Together these used 50 vCPU-minutes."]}}